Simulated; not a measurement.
{"formula": "YCuZnP2", "space_group": "P3m1", "property": "band gap under pressure", "method": {"name": "r²SCAN, from cells of slightly less and more volume with the shape and atoms relaxed, at 0 K", "program": "dft", "known_error": "In our tests of r²SCAN on nine mostly stiff crystals without moments, the gap's dE/d ln V was on average 1.0 eV from the measured one and its dE/dP 7 meV per GPa, though a soft crystal's error per GPa can be many times that."}, "caution": "The crystal's structure or ground state is in some doubt; see the notes after the results.", "values": {"gap_slope_with_pressure_meV_per_GPa": -24.0, "gap_slope_with_log_volume_eV": 2.37, "least_direct_gap_slope_with_log_volume_eV": 1.31, "hydrostatic_bulk_modulus_GPa": 98.8}, "structure": {"cell": {"a": 3.954, "c": 6.54}, "sites": [["Y", "1a", 0, 0, 0], ["Cu", "1b", "1/3", "2/3", 0.3443], ["Zn", "1c", "2/3", "1/3", 0.6078], ["P", "1b", "1/3", "2/3", 0.7277], ["P", "1c", "2/3", "1/3", 0.2415]], "relaxed_in": "r²SCAN", "starting_structure": "a calculated one from the Materials Project"}, "ground_state": {"method": "r²SCAN", "program": "dft", "energy_above_hull_meV_per_atom": 0, "band_gap_eV": 0.18, "magnetic_order": "none"}, "notes_on_the_results": {"notes": ["With 1% less and more volume (steps of 0.01 in ln V), and the shape and atoms relaxed, the pressure changes by +1.01 and −0.97 GPa, which is a bulk modulus of 98.8 GPa. Each 1% of volume changes a by 0.33% and c by 0.35%.", "The r²SCAN gap changes by −24 meV when squeezed and by +24 meV when stretched, so dE/d ln V is 2.37 eV and dE/dP is −24.0 meV per GPa.", "The least direct gap changes by −14 meV when squeezed and by +12 meV when stretched, so its dE/d ln V is 1.31 eV and its dE/dP is −13.2 meV per GPa.", "The remaining notes are on the crystal's structure and ground state.", "In r²SCAN, a gap as narrow as this crystal's is often half the real one, or less."]}, "run_times": {"this_property": ["r²SCAN relaxation in a fixed cell, 5 runs (5 atoms, 450 k-points): from 10 s (1 step) to 23 s (4 steps) on 4 vCPUs (AMD EPYC), summing to 90 s.", "r²SCAN single point with band energies, 3 runs (5 atoms, 288 k-points, bands at 162 k-points): 19 to 20 s each on 4 vCPUs (AMD EPYC), summing to 58 s.", "Together these used 9.9 vCPU-minutes."]}}